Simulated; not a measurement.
{"formula": "Sr3Ca5Mn8O24", "space_group": "P4/mmm", "property": "band gap", "method": {"name": "HSE06, without phonons or spin–orbit coupling", "program": "dft", "known_error": "In our tests on 44 magnetic insulators of 3d metals, HSE06 missed the measured gap, mostly an edge of absorption, by 0.7 eV on average, and was usually too wide."}, "notes": ["Whether the gap is direct is left open, since the calculated cell is nearly 4 copies of a smaller one, whose bands it folds together.", "The remaining notes are on the crystal's structure and ground state.", "r²SCAN+U can choose the wrong magnetic order, or give one to a crystal that really has none."], "values": {"band_gap_eV": 2.11, "gap_type": null, "least_direct_gap_eV": null, "sizes_of_the_largest_moments_within_atomic_spheres_μB": {"Mn": 2.53}}, "structure": {"cell": {"a": 7.54, "c": 7.446}, "sites": [["Sr", "1a", 0, 0, 0], ["Sr", "2f", 0, 0.5, 0], ["Ca", "1b", 0, 0, 0.5], ["Ca", "1c", 0.5, 0.5, 0], ["Ca", "1d", 0.5, 0.5, 0.5], ["Ca", "2e", 0, 0.5, 0.5], ["Mn", "8r", 0.2517, 0.2517, 0.2527], ["O", "4j", 0.2282, 0.2282, 0], ["O", "4k", 0.2808, 0.2808, 0.5], ["O", "8s", 0.2526, 0, 0.2844], ["O", "8t", 0.2536, 0.5, 0.2243]], "relaxed_in": "r²SCAN+U (U = 1.7 eV on Mn)", "starting_structure": "a calculated one from the Materials Project"}, "ground_state": {"method": "r²SCAN+U", "program": "dft", "energy_above_hull_meV_per_atom": 44, "band_gap_eV": 1.05, "magnetic_order": "antiferromagnetic"}, "run_times": {"this_property": ["HSE06 single point with band energies (40 atoms, 3×3×3 k-mesh, bands at 4 k-points, spin-polarised): 84 s on 32 vCPUs (Intel Xeon)."]}}